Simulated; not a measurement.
{"formula": "Sr2CaSiO", "space_group": "P4/mmm", "property": "relaxed structure and formation energy", "method": {"name": "r²SCAN", "program": "dft", "known_error": "On compounds other than oxides and halides in our tests, it missed measured formation enthalpies by 0.06 eV per atom and volumes by 1.6% on average. Its competing phases and elements may have used any of our builds. Put on one zero, their energies agreed within 0.13 meV per atom in nine of ten, but about one magnetic run in fifty ended in another state."}, "notes": ["A learned potential took the relaxation's first steps, and DFT finished it. No distortion of lower symmetry was looked for, except any that an order of spins or orbitals brings, so the crystal may be unstable against one.", "The hull is built from a list of measured and predicted phases of these elements, in the same method. Most of those were relaxed by a learned potential and then loosely by DFT, which in a few left the potential's cell as it was.", "The formation energy is relative to fcc Sr (ferromagnetic in r²SCAN, unlike the real metal; the moments lower that metal by about 8 meV per Sr atom), fcc Ca, diamond Si and O₂ molecules.", "Our list of phases has no other structure of this formula, so none was compared."], "caution": "Some of these results are doubtful; see the notes after them.", "values": {"formation_energy_eV_per_atom": -1.505, "energy_above_hull_meV_per_atom": 60, "cohesive_energy_eV_per_atom": 4.14, "band_gap_eV": 0.0, "states_at_fermi_level_per_eV_per_atom": 0.009, "unenhanced_sommerfeld_coefficient_mJ_per_K2_per_mol_of_atoms": 0.02, "density_g_per_cm3": 3.6, "volume_Å3_per_atom": 23.96, "magnetic_order": "none", "dimensions_of_bonding": 3, "is_polar": false, "nearest_neighbours_Å": {"Ca–O": 2.39, "Sr–O": 2.5, "Sr–Si": 3.46}, "neighbours": {"Sr": "2 O at 2.50 Å (180° apart), 4 Ca at 3.46 Å and 4 Si at 3.46 Å", "Ca": "2 O at 2.39 Å (180° apart), 8 Sr at 3.46 Å and 4 Si at 3.54 Å", "Si": "8 Sr at 3.46 Å and 4 Ca at 3.54 Å [cuboctahedron]", "O": "2 Ca at 2.39 Å and 4 Sr at 2.50 Å [OCa₂Sr₄ octahedron]"}, "shortest_distances_of_other_pairs_Å": {"Sr–Sr": 3.54}, "lowest_mixture_of_other_formulas": [{"formula": "Sr2Si", "space_group": "Pnma", "share_of_atoms": 0.6, "formation_energy_eV_per_atom": -0.463, "structure_is_from": "the Materials Project"}, {"formula": "CaO", "space_group": "Fm-3m", "share_of_atoms": 0.4, "formation_energy_eV_per_atom": -3.219, "structure_is_from": "the Materials Project"}], "energy_above_that_mixture_meV_per_atom": 60}, "structure": {"cell": {"a": 5.007, "c": 4.779}, "sites": [["Sr", "2e", 0, 0.5, 0.5], ["Ca", "1a", 0, 0, 0], ["Si", "1c", 0.5, 0.5, 0], ["O", "1b", 0, 0, 0.5]], "relaxed_in": "r²SCAN", "before_relaxation": {"source": "a calculated one from the Alexandria database", "space_group": "P4/mmm", "cell": {"a": 5.043, "c": 4.793}, "sites": [["Sr", "2e", 0, 0.5, 0.5], ["Ca", "1a", 0, 0, 0], ["Si", "1c", 0.5, 0.5, 0], ["O", "1b", 0, 0, 0.5]]}}, "notes_on_the_results": {"notes": ["The states at the Fermi level are averaged over about 0.1 eV. The mesh of k-points doesn't resolve so few, so they and the Sommerfeld coefficient are only rough.", "No moments survive from a start with parallel spins.", "It has no gap, as the valence and conduction bands overlap, by at least 0.07 eV.", "Its bands, in r²SCAN, touch or overlap only slightly, and that functional can close a real gap."]}, "run_times": {"relaxation_and_ground_state": ["The learned potential PET-MAD, first guess at the structure, which DFT may not use (5 atoms): 12 s on 4 vCPUs (AMD EPYC).", "r²SCAN single point, 4 runs (5 atoms): from 6 s (96 k-points, spin-polarised, light settings) to 12 s (5×5×5 k-mesh, spin-polarised) on 4 vCPUs (Intel Xeon), summing to 35 s.", "r²SCAN relaxation (5 atoms, 150 k-points, 4 steps): 14 s on 4 vCPUs (Intel Xeon).", "r²SCAN single point with band energies, 4 runs (5 atoms, 180 k-points): from 8 s (bands at 11 k-points) to 12 s (bands at 113 k-points) on 4 vCPUs (Intel Xeon), summing to 40 s.", "r²SCAN single point with band energies (5 atoms, 180 k-points, bands at 542 k-points): 8 s on 16 vCPUs (Intel Xeon).", "Together these used 8.9 vCPU-minutes."]}}